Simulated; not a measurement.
{"molecule": "Sn(NEtMe)3", "what": "The cross section and rate for the ionisation of tris(ethylmethylamido)tin by electrons, with its polarisability, in the gas", "formula": "C9H24N3Sn", "ligands": {"NEtMe": "ethylmethylamido"}, "about": "Each species is calculated as one molecule in vacuum, in its lowest form found. Molecules are chosen to fill series, and some have never been made.", "series": ["The ions of M(NEtMe)3, in the gas", "The ions of SnX3, in the gas", "The ions of SnCl₃₋ₙ(NEtMe)ₙ, in the gas", "The ions of Sn(NEtMe)ₙ, in the gas"], "method": {"structure": "The lowest form found of the neutral, a doublet, from starts that the learned potential OrbMol-v2 proposed. It was relaxed in ωB97X-D3(BJ), in PySCF.", "cross_section": "The binary-encounter-Bethe (BEB) model of Kim and Rudd (Phys. Rev. A 50, 3954), a formula with no fitted constant, on the binding and kinetic energies of Hartree–Fock orbitals from PySCF 2.15.1. Those are in def2-TZVP. The level with the largest share (95%) of the orbital that ωB97X-D3(BJ)'s ion lacks is moved to ωB97M-V's vertical ionisation energy, as is any that lies above that, and the others keep Hartree–Fock's energies, which are often too deep. The rates depend strongly on those levels, so they're rougher than the peak. It's the total over all the ions that a collision gives, but leaves out excitation followed by autoionisation. Orbitals of like energies are listed together. Atoms beyond Ne have that basis uncontracted, and SBKJC core potentials, after Huo and Kim (Chem. Phys. Lett. 319, 576). Ionisation from those cores is left out.", "on_G₀W₀'s_levels": "The same sum, on ωB97X-D3(BJ)'s orbitals in that basis, with their binding energies from PySCF's G₀W₀ (density-fitted, by analytic continuation), and with no level moved. Each estimates a band of the photoelectron spectrum, without spin–orbit coupling, though beyond about 20 eV a real band often breaks up into satellites. Levels that DFT puts deeper than 40 eV only keep DFT's energies, and are marked so. A level's make-up is Löwdin's, in the free atoms' orbitals. Each spin has levels of its own, which only roughly stand for the ion's multiplets.", "dipole_and_polarisability": "ωB97M-V without its VV10 term, in PySCF, with all electrons in x2c-TZVPPall and diffuse functions. The polarisability is the electronic part alone, from the dipole in small static fields."}, "checks_against_measurements": ["On 13 measured peak cross sections of main-group molecules (etchants, CO2 and halides of Si, Ga, Ge and Sn), BEB on Hartree–Fock's levels is off by a mean of 1.54 Å² (20.6%), and it misses the limits that were set beforehand (20% in values, 50% in their differences, and 85% of those with the right sign). Its mean signed error is -9.8%, and its largest is 3.71 Å². Its differences between related molecules are 38% off, and 10 of the 11 that are clearly not zero have the right sign. On those 13, BEB on G₀W₀'s levels is off by 22.7%, and misses the limits too. On 7 more (alcohols, oxides of nitrogen and C2H2), which are too few to judge, the two are off by 12.5% and 20.6%, or 16.1% and 19.5% with a rough value for SiMe4.", "The rates, and the cross sections away from the peak, aren't checked.", "On 240 measured photoelectron bands up to 20 eV, of 50 small closed-shell molecules with no metal (matched in order), G₀W₀ is off by a mean of 0.24 eV (1.6%) and at most 1.0 eV, which passes the limit of 3% that was set beforehand. On 58 measured first bands of closed shells, many with heavy atoms, G₀W₀ is off by a mean of 0.15 eV (1.3%) and at most 0.5 eV, which passes the limit of 3% that was set beforehand. Radicals' aren't checked.", "On 16 measured polarisabilities (of hydrides, halides, three metallocenes and OsO4), ωB97M-V is off by a mean of 0.31 Å³ (3.6%), which passes the limit of 6% that was set beforehand, as do its trends. It had no case like this one, so this counts as unchecked."], "vertical_ionisation_energy_eV": {"ωB97M-V": 6.67, "PBE0-D3(BJ)": 6.38, "r²SCAN-D4": 6.2, "B2GP-PLYP-D3(BJ)": 6.28}, "Hartree–Fock_orbitals_[binding_eV,kinetic_eV,electrons]": [[7.9, 32.7, 1, "moved to the ionisation energy"], [8.6, 39.7, 2], [9.4, 37.1, 1], [9.5, 42.5, 2], [10.5, 31.5, 1], [11.4, 38.7, 1], [11.7, 38.4, 2], [12.0, 38.2, 1], [13.0, 32.1, 4], [13.2, 37.2, 2], [13.4, 29.8, 3], [13.7, 30.9, 4], [14.1, 29.9, 2], [14.5, 29.1, 5], [14.8, 30.4, 2], [15.2, 28.1, 4], [15.8, 30.5, 4], [16.3, 28.5, 2], [16.7, 29.3, 5], [17.0, 26.3, 3], [17.4, 24.8, 2], [18.3, 26.2, 2], [21.3, 36.8, 4], [22.0, 33.4, 2], [24.1, 37.0, 6], [27.2, 37.0, 6], [31.9, 45.3, 5], [32.4, 44.9, 1], [305.6, 436.0, 18], [422.5, 601.9, 6]], "BEB_cross_section_Å²": {"8 eV": 0.23, "10 eV": 0.89, "12 eV": 2.03, "15 eV": 4.8, "20 eV": 12.1, "30 eV": 23.3, "50 eV": 32.7, "70 eV": 34.7, "100 eV": 33.8, "200 eV": 26.7, "500 eV": 15.6, "1000 eV": 9.43}, "its_peak": {"eV": 74, "Å²": 34.7}, "BEB_rate_coefficient_for_Maxwellian_electrons_m³_per_s": {"kT = 2 eV": {"value": 1.3e-15, "with_the_methods'_highest_and_lowest_ionisation_energies": [1.3e-15, 1.5e-15]}, "kT = 3 eV": {"value": 8e-15, "with_the_methods'_highest_and_lowest_ionisation_energies": [8e-15, 8.7e-15]}, "kT = 5 eV": {"value": 4.7e-14, "with_the_methods'_highest_and_lowest_ionisation_energies": [4.7e-14, 4.8e-14]}, "kT = 10 eV": {"value": 2.4e-13, "with_the_methods'_highest_and_lowest_ionisation_energies": [2.4e-13, 2.4e-13]}}, "on_G₀W₀'s_levels": {"G₀W₀_levels_[binding_eV,kinetic_eV,electrons,make-up]": [[6.8, 35.5, 1, "49% N 2p"], [7.7, 41.6, 2, "72% N 2p"], [8.2, 43.4, 2, "72% N 2p"], [8.5, 35.6, 1, "52% N 2p"], [9.2, 31.7, 1, "38% N 2p, 27% Sn 5p"], [10.7, 39.4, 3, "42% N 2p, 24% C 2p"], [11.0, 39.2, 1, "42% N 2p, 25% C 2p"], [12.2, 32.6, 4, "49% C 2p, 40% H 1s"], [12.4, 34.7, 3, "59% C 2p, 30% H 1s"], [12.5, 31.4, 2, "53% C 2p, 36% H 1s"], [12.8, 31.5, 4, "58% C 2p, 31% H 1s"], [13.0, 30.2, 1, "56% C 2p, 29% H 1s"], [13.4, 30.5, 4, "56% C 2p, 34% H 1s"], [13.7, 29.9, 4, "58% C 2p, 31% H 1s"], [14.1, 28.4, 4, "55% C 2p, 29% H 1s"], [14.5, 31.2, 4, "56% C 2p, 21% H 1s"], [15.0, 28.9, 2, "54% C 2p, 22% H 1s"], [15.4, 30.1, 5, "55% C 2p, 21% H 1s"], [15.6, 26.9, 3, "56% C 2p, 23% H 1s"], [16.0, 25.2, 2, "55% C 2p, 23% H 1s"], [16.6, 27.2, 2, "38% C 2p, 26% N 2p"], [19.0, 37.8, 4, "32% H 1s, 27% C 2p"], [19.4, 33.1, 2, "25% H 1s, 22% C 2s"], [21.3, 38.1, 6, "38% C 2s, 31% H 1s"], [23.7, 38.1, 6, "53% C 2s, 27% H 1s"], [27.0, 45.9, 6, "41% N 2s, 29% C 2s"], [279.7, 435.5, 18, "99% C 1s", "DFT's"], [391.5, 601.4, 6, "100% N 1s", "DFT's"]], "BEB_cross_section_Å²": {"8 eV": 0.246, "10 eV": 1.5, "12 eV": 3.07, "15 eV": 7.16, "20 eV": 16.1, "30 eV": 28.7, "50 eV": 38.5, "70 eV": 40.2, "100 eV": 38.6, "200 eV": 30.1, "500 eV": 17.4, "1000 eV": 10.5}, "its_peak": {"eV": 70, "Å²": 40.2}, "BEB_rate_coefficient_for_Maxwellian_electrons_m³_per_s": {"kT = 2 eV": 1.9e-15, "kT = 3 eV": 1.1e-14, "kT = 5 eV": 6.3e-14, "kT = 10 eV": 3e-13}, "agreement": "Its first level, at 6.85 eV, is 3% above ωB97M-V's vertical ionisation energy. Its peak is 16% above that on Hartree–Fock's levels, and its rate at kT = 3 eV is 43% above theirs."}, "in_ωB97M-V": {"dipole_moment_D": 0.76, "mean_polarisability_Å³": 29.5}, "atoms_in_ωB97X-D3(BJ)_Å": "Sn 0.000 0.000 0.000; C 2.625 -0.022 -3.390; C 2.301 -0.226 -1.909; N 1.306 0.712 -1.404; C 1.778 2.079 -1.288; H 1.712 -0.093 -4.001; H 3.083 0.962 -3.575; H 3.336 -0.789 -3.737; H 1.914 -1.251 -1.772; H 3.241 -0.171 -1.320; H 2.019 2.502 -2.280; H 2.690 2.172 -0.661; H 0.987 2.706 -0.850; C -0.775 1.915 3.114; C -0.395 2.427 1.722; N -0.966 1.691 0.607; C -2.401 1.831 0.457; H -0.298 2.520 3.902; H -0.452 0.868 3.239; H -1.864 1.954 3.277; H -0.689 3.492 1.631; H 0.706 2.408 1.624; H -2.661 2.896 0.302; H -2.739 1.266 -0.423; H -2.986 1.477 1.329; C -2.504 -1.861 0.898; C -2.158 -2.084 -0.569; N -1.368 -1.007 -1.141; C -1.068 -1.233 -2.543; H -1.602 -1.870 1.533; H -3.169 -2.658 1.265; H -3.013 -0.897 1.040; H -1.648 -3.065 -0.682; H -3.098 -2.169 -1.150; H -2.008 -1.315 -3.122; H -0.495 -2.166 -2.725; H -0.491 -0.390 -2.948", "run_times": ["ωB97X-D3(BJ) relaxations of a neutral species, with its vibrations, and its single points in four functionals and with spin–orbit coupling, and its ions at that structure, its Hartree–Fock orbitals and its dipole in small fields, in PySCF (37 atoms): 8,879 s on 16 vCPUs (AMD EPYC).", "ωB97X-D3(BJ) single points of a neutral and its cation, with the neutral's Hartree–Fock orbitals and G0W0 levels, in PySCF (37 atoms): 1,781 s on 32 vCPUs (AMD EPYC)."]}